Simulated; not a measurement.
{"formula": "RbFeCrF6", "space_group": "C2", "property": "relaxed structure and formation energy", "method": {"name": "r²SCAN+U (U = 2.5 eV on Fe and 1 eV on Cr)", "program": "dft", "known_error": "On oxides and halides with a U in our tests, it missed measured formation enthalpies by 0.03 eV per atom and volumes by 1% on average. Its competing phases and elements may have used any of our builds. Put on one zero, their energies agreed within 0.13 meV per atom in nine of ten, but about one magnetic run in fifty ended in another state."}, "notes": ["A learned potential took the relaxation's first steps, and DFT finished it. No distortion of lower symmetry was looked for, except any that an order of spins or orbitals brings, so the crystal may be unstable against one.", "The hull is built from a list of measured and predicted phases of these elements, in the same method. Most of those were relaxed by a learned potential and then loosely by DFT, which in a few left the potential's cell as it was.", "The energies of the metals with a U, and of O₂, F₂ and Cl₂, each have a shift that is fitted to measured formation enthalpies.", "In our tests on fluorides of Cr and Co, the method favoured the metal's higher valence by about 0.2 eV per metal atom, which bears on the energy above the hull.", "A label such as F1 counts that element's sites, in the structure's order.", "The crystal's structure is within 0.1 Å of space group P312.", "The formation energy is relative to bcc Rb, Fe's fitted energy, Cr's fitted energy and F₂'s fitted energy.", "In our tests on five chlorides and bromides, the gap in r²SCAN with a U was up to 1.5 eV too narrow. We have tested no fluoride, whose gap may be several eV too narrow.", "r²SCAN+U can choose the wrong magnetic order, or give one to a crystal that really has none.", "With a U, an order of the d orbitals can distort a crystal far more than it really does."], "caution": "Some of these results are doubtful; see the notes after them.", "values": {"formation_energy_eV_per_atom": -2.904, "energy_above_hull_meV_per_atom": 22, "band_gap_eV": 2.65, "gap_is_direct": false, "least_direct_gap_eV": 3.44, "density_g_per_cm3": 3.38, "volume_Å3_per_atom": 16.77, "magnetic_order": "ferromagnetic", "kind_of_order_is_decided_in_this_method": false, "net_moment_μB_per_formula_unit": 7.0, "dimensions_of_bonding": 3, "is_polar": false, "nearest_neighbours_Å": {"Cr–F": 1.91, "Fe–F": 2.07, "Rb–F": 2.8}, "neighbours": {"Rb": "6 F (4 at 2.80 and 2 at 2.81 Å) [RbF₆ octahedron, angles 76 to 106°]", "Fe": "6 F (4 at 2.07 and 2 at 2.11 Å) [FeF₆ octahedron, angles 75 to 97°]", "Cr": "6 F (2 at 1.91 and 4 at 1.92 Å) [CrF₆ octahedron, angles 81 to 94°]", "F1": "1 Cr at 1.92 Å, 1 Fe at 2.07 Å (Cr–F–Fe 102°) and 1 Rb at 2.81 Å", "F2": "1 Cr at 1.91 Å, 1 Fe at 2.11 Å (Cr–F–Fe 101°) and 1 Rb at 2.80 Å", "F3": "1 Cr at 1.92 Å, 1 Fe at 2.07 Å (Cr–F–Fe 102°) and 1 Rb at 2.80 Å"}, "shortest_distances_of_other_pairs_Å": {"Fe–Cr": 3.1}, "lowest_mixture_of_other_formulas": [{"formula": "FeF2", "space_group": "P4_2/mnm", "share_of_atoms": 0.333, "formation_energy_eV_per_atom": -2.537, "structure_is_from": "the Materials Project"}, {"formula": "Rb2Cr5F17", "space_group": "Cmcm", "share_of_atoms": 0.333, "formation_energy_eV_per_atom": -3.085}, {"formula": "Rb2CrF5", "space_group": "Pnma", "share_of_atoms": 0.333, "formation_energy_eV_per_atom": -3.13, "structure_is_from": "the Materials Project"}], "energy_above_that_mixture_meV_per_atom": 14}, "structure": {"cell": {"a": 5.349, "b": 9.35, "c": 6.036, "beta": 90.08}, "sites": [["Rb", "2a", 0, 0, 0], ["Fe", "2b", 0, 0.6664, 0.5], ["Cr", "2b", 0, 0.334, 0.5], ["F", "4c", 0.1233, 0.4901, 0.3231], ["F", "4c", 0.1653, 0.1953, 0.3197], ["F", "4c", 0.1989, 0.8205, 0.3271]], "relaxed_in": "r²SCAN+U (U = 2.5 eV on Fe and 1 eV on Cr)", "before_relaxation": {"source": "a calculated one from the Alexandria database", "space_group": "P312", "cell": {"a": 5.481, "c": 6.035}, "sites": [["Rb", "1a", 0, 0, 0], ["Fe", "1d", "1/3", "2/3", 0.5], ["Cr", "1f", "2/3", "1/3", 0.5], ["F", "6l", 0.3868, 0.0211, 0.3205]]}}, "notes_on_the_results": {"notes": ["The crystal's relaxation began in space group P312 with 9 atoms in the primitive cell, and didn't keep that symmetry.", "Through its 6 F, Fe shares edges with 3 Cr. Through its 6 F, Cr shares edges with 3 Fe. That count leaves out Rb.", "The crystal lies 22 meV per atom above another structure of this formula, one built by analogy with a form of RbCoCrF₆, in space group Imma. That structure has a formation energy of −2.926 eV per atom and 15.3 Å³ per atom, and is listed with 18 atoms in its primitive cell. On its own mesh of k-points, that structure's gap is 1.9 eV in r²SCAN+U (a full calculation may find another magnetic order, and a gap that differs by about 1 eV).", "The magnetic order is undecided, since the lowest states are too close to rank with confidence.", "Occupations of the d shells' natural orbitals, out of 1 for each spin, with U = 1 eV on Cr and 2.5 eV on Fe: Fe, majority 1.00 × 5 and minority 0.99, 0.08, 0.07, 0.03 × 2; Cr, majority 0.97 × 3, 0.24 × 2 and minority 0.20, 0.19, 0.09 × 2, 0.08.", "The electrons with a U may settle in several states, and this is the lowest that a search found in this cell. The orbitals with a U have less symmetry than the starting structure, and the atoms were free to follow.", "The band gap runs from the top of the valence bands at the zone-boundary point k = (0, 1, 0.5) in the minority spin to the bottom of the conduction bands at a point near k = (0.62, 0.04, 0.25) in the other. The least direct gap within one spin lies at a point near k = (0.61, 0, 0.22). Here k is in the reciprocal axes of the conventional cell."]}, "run_times": {"relaxation_and_ground_state": ["The learned potential PET-OMat, first guess at the structure, which DFT may not use (9 atoms): 10 s on 4 vCPUs (Intel Xeon).", "r²SCAN+U single point, 21 runs: from 7 s (9 atoms, 45 k-points, spin-polarised, light settings) to 27 s (9 atoms, 60 k-points, spin-polarised) on 4 vCPUs (AMD EPYC), summing to 4.1 min.", "r²SCAN+U single point, 4 runs (spin-polarised): from 14 s (18 atoms, 32 k-points, light settings) to 69 s (36 atoms, 80 k-points) on 16 vCPUs, summing to 2.0 min.", "r²SCAN+U search for the lowest filling of the orbitals, 3 runs (9 atoms, 3×3×3 k-mesh, spin-polarised, light settings): 18 s to 3.1 min each on 4 vCPUs (AMD EPYC), summing to 5.9 min.", "r²SCAN+U relaxation (9 atoms, 81 k-points, spin-polarised, 6 steps): 31 s on 4 vCPUs (AMD EPYC).", "r²SCAN+U relaxation, 5 runs (spin-polarised): from 11 s (9 atoms, 240 k-points, 2 steps) to 43 s (18 atoms, 160 k-points, 2 steps) on 16 vCPUs, summing to 2.3 min.", "r²SCAN+U single point with band energies, 2 runs (9 atoms, 320 k-points, spin-polarised): 11 s (bands at 48 k-points) and 31 s (bands at 116 k-points) on 16 vCPUs.", "Together these used 2.0 vCPU-hours."]}}